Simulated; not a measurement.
{"formula": "Mg2Co2Ga", "space_group": "Immm", "property": "plasma frequency and Fermi velocity", "method": {"name": "r²SCAN", "program": "The DFT code and BoltzTraP2 26.3.1", "known_error": "In our tests on 28 metals, its plasma frequencies missed the measured ones by 13% in the median and were mostly too high, most of all in the magnets Fe and FeSn, at 1.7 and 2.6 times the measured."}, "notes": ["BoltzTraP2 interpolated the bands from 1488 irreducible k-points. The sums over the Fermi surface are at 300 K, without spin–orbit coupling. The plasma frequency is Drude's, unscreened. All electrons are taken to have one mean free path λ, which isn't calculated. Correlations that make electrons heavier are left out.", "These are the figures of the magnetic order that is given, and can change much with that order.", "The remaining notes are on the crystal's structure and ground state.", "r²SCAN puts the magnetic metals Cr, Fe and Co too low in energy beside many of their compounds, so one that has been made can seem unstable, most of all where that element is among its competing phases.", "r²SCAN can give a metal moments that are too large, or that the real one lacks, and can choose the wrong order."], "caution": "The crystal's structure or ground state is in some doubt; see the notes after the results.", "structure": {"cell": {"a": 4.058, "b": 4.886, "c": 7.768}, "sites": [["Mg", "4i", 0, 0, 0.3073], ["Co", "4g", 0, 0.2594, 0], ["Ga", "2b", 0, 0.5, 0.5]], "relaxed_in": "r²SCAN", "starting_structure": "a calculated one from the Alexandria database"}, "values": {"plasma_frequency_eV": 4.15, "rms_fermi_velocity_1e5_m_per_s": 5.06, "resistivity_times_mean_free_path_1e-16_ohm_m2": 16.4, "lowest_plasma_frequency_eV": 2.27, "highest_plasma_frequency_eV": 6.04, "resistivity_times_mean_free_path_along_best_axis_1e-16_ohm_m2": 9.0, "resistivity_times_mean_free_path_along_worst_axis_1e-16_ohm_m2": 33.9}, "ground_state": {"method": "r²SCAN", "program": "dft", "energy_above_hull_meV_per_atom": 136, "magnetic_order": "antiferromagnetic"}, "notes_on_the_results": {"notes": ["The plasma frequency is 6.04 eV along a, 3.18 along b and 2.27 along c, with a root mean square of 4.15. On their own k-mesh, these sums have 0.40 states per eV and atom at the Fermi level.", "The resistivity times λ is 9.00 × 10⁻¹⁶ Ω m² along a, 23.8 along b and 33.9 along c, with a harmonic mean of 16.4.", "The remaining notes are on the crystal's structure and ground state.", "Another structure of this formula, one from OQMD in space group P4/mbm, lies 59 meV per atom below the crystal.", "Against the structure on which the magnetic orders were first compared, the lowest one's relaxation strains the crystal by up to 3.5% and shifts atoms by up to 0.05 Å."]}, "run_times": {"this_property": ["r²SCAN single point with band energies, 8 runs (10 atoms, 560 k-points, spin-polarised): from 17 s (bands at 744 k-points) to 57 s (bands at 320 k-points) on 16 vCPUs, summing to 4.7 min.", "BoltzTraP2, band interpolation and Boltzmann transport, 4 runs (10 atoms, 14 bands): from 5 s (96 irreducible k-points) to 19 s (1,488 irreducible k-points) on 4 vCPUs (AMD EPYC), summing to 38 s.", "Together these used 78 vCPU-minutes."]}}